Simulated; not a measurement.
{"formula": "C2H4K2N2O5", "space_group": "P2_1/c", "property": "spin–orbit splittings at the band edges", "method": {"name": "r²SCAN with spin–orbit coupling", "program": "dft", "known_error": "In our tests on 11 semiconductors with no atom heavier than tellurium, r²SCAN's split-off energies were typically 5% under the measured ones (in Carrier and Wei, arXiv:cond-mat/0403409), while its gaps are usually too narrow, and its spin splittings have had only one test against measurement (Sakano et al., arXiv:1205.3005)."}, "notes": ["The bands, and so the gap, were made self-consistent with spin–orbit coupling, with no atom moved.", "The crystal has an inversion, which with time reversal keeps every level twofold, so no band's spins are split.", "Coordinates of k are in the reciprocal axes of the conventional cell.", "The remaining notes are on the crystal's structure and ground state.", "The gap in r²SCAN+rVV10 is typically 20 to 30% too narrow, by our tests."], "structure": {"cell": {"a": 7.73, "b": 13.367, "c": 7.045, "beta": 109.96}, "sites": [["K", "4e", 0.1192, 0.0286, 0.3225], ["K", "4e", 0.1868, 0.7376, 0.22], ["C", "4e", 0.1841, 0.1896, 0.7397], ["C", "4e", 0.3493, 0.1236, 0.8556], ["O", "4e", 0.0381, 0.1482, 0.6319], ["O", "4e", 0.1916, 0.595, 0.5137], ["O", "4e", 0.2086, 0.2176, 0.2639], ["O", "4e", 0.2665, 0.5366, 0.2054], ["O", "4e", 0.4444, 0.6596, 0.0305], ["N", "4e", 0.2594, 0.5067, 0.5222], ["N", "4e", 0.2959, 0.0199, 0.8635], ["H", "4e", 0.4089, 0.1508, 1.0101], ["H", "4e", 0.4176, 0.6055, 0.1094], ["H", "4e", 0.4524, 0.1261, 0.7814], ["H", "4e", 0.4279, 0.1806, 0.3941]], "relaxed_in": "r²SCAN+rVV10", "starting_structure": "a measured one from the Crystallography Open Database"}, "values": {"r²SCAN_gap_without_the_coupling_eV": 3.45, "r²SCAN_gap_with_the_coupling_eV": 3.45, "valence_top_at": "near k = (0.33, 0, −0.42)", "conduction_bottom_at": "near k = (0.17, 0, −0.08)", "valence_spin_splitting_meV": 0, "valence_spin_splitting_coefficient_α_eV_Å": 0, "conduction_spin_splitting_meV": 0, "conduction_spin_splitting_coefficient_α_eV_Å": 0}, "ground_state": {"method": "r²SCAN+rVV10", "program": "dft", "energy_above_hull_meV_per_atom": 331, "magnetic_order": "none"}, "notes_on_the_results": {"notes": ["Without the coupling, neither edge is a threefold level that lies clear of the other bands, so no split-off energy is given."]}, "run_times": {"this_property": ["r²SCAN single point, 2 runs (60 atoms): 10 s (20 k-points) and 21 s (60 k-points) on 16 vCPUs (AMD EPYC).", "r²SCAN single point with band energies, 2 runs (60 atoms, 20 k-points): 25 s (bands at 35 k-points) and 28 s (bands at 81 k-points) on 16 vCPUs (AMD EPYC).", "r²SCAN+SOC single point with band energies (60 atoms, 20 k-points, with a search for the band edges over many further k-points): 34 s on 16 vCPUs (AMD EPYC).", "Together these used 31 vCPU-minutes."]}}